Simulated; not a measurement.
{"formula": "Y2AgZn16", "space_group": "R3m", "property": "electric field gradients and quadrupole couplings", "method": {"name": "r²SCAN", "program": "dft", "known_error": "In our tests on 74 crystals, 83 quadrupole couplings of various elements lay typically 10% from the measured ones, and within 25% four times in five, though small ones can be far off."}, "notes": ["The gradients are for atoms at rest. Vzz is the tensor's principal value of largest size. A coupling is the size of eQVzz/h, for the isotope's tabulated quadrupole moment Q (Stone, IAEA, INDC(NDS)-0833, 2021). A site's number counts its element's sites in the structure's order."], "caution": "Some of these results are doubtful; see the notes after them.", "structure": {"cell": {"a": 8.887, "c": 13.017}, "sites": [["Y", "3a", 0, 0, 0], ["Y", "3a", 0, 0, 0.3235], ["Ag", "3a", 0, 0, 0.5638], ["Zn", "3a", 0, 0, 0.7679], ["Zn", "9b", 0.1625, 0.8375, 0.1486], ["Zn", "9b", 0.1677, 0.8323, 0.4952], ["Zn", "9b", 0.1711, 0.8289, 0.8419], ["Zn", "18c", 0.0376, 0.3707, 0.3284]], "relaxed_in": "r²SCAN", "starting_structure": "a calculated one from the Alexandria database"}, "values": {"sites": {"Y1": {"Vzz_1e21_V_per_m2": -0.54, "asymmetry": 0.0}, "Y2": {"Vzz_1e21_V_per_m2": -0.54, "asymmetry": 0.0}, "Ag": {"Vzz_1e21_V_per_m2": -1.51, "asymmetry": 0.0}, "Zn1": {"Vzz_1e21_V_per_m2": -2.18, "asymmetry": 0.0, "Vzz_axis": "along c (towards a neighbouring Ag)", "isotope": "67Zn", "quadrupole_coupling_size_MHz": 6.43, "highest_NQR_line_MHz": 1.93}, "Zn2": {"Vzz_1e21_V_per_m2": 1.29, "asymmetry": 0.02, "Vzz_axis": "at 89° to its shortest bond (to Zn)", "isotope": "67Zn", "quadrupole_coupling_size_MHz": 3.81, "highest_NQR_line_MHz": 1.14}, "Zn3": {"Vzz_1e21_V_per_m2": -1.01, "asymmetry": 0.85, "Vzz_axis": "at 36° to its shortest bond (to Zn)", "isotope": "67Zn", "quadrupole_coupling_size_MHz": 2.99, "highest_NQR_line_MHz": 0.81}, "Zn4": {"Vzz_1e21_V_per_m2": 1.33, "asymmetry": 0.74, "Vzz_axis": "at 87° to its shortest bond (to Zn)", "isotope": "67Zn", "quadrupole_coupling_size_MHz": 3.94, "highest_NQR_line_MHz": 1.09}, "Zn5": {"Vzz_1e21_V_per_m2": -2.92, "asymmetry": 0.78, "Vzz_axis": "at 45° to its shortest bond (to Zn)", "isotope": "67Zn", "quadrupole_coupling_size_MHz": 8.61, "highest_NQR_line_MHz": 2.36}}}, "ground_state": {"method": "r²SCAN", "program": "dft", "energy_above_hull_meV_per_atom": 0, "magnetic_order": "none"}, "notes_on_the_results": {"notes": ["At Zn1, a coarser mesh of k-points changes the gradient by 7%.", "At Zn3, a coarser mesh of k-points changes the gradient by 8%.", "At Y1, Y2 and Ag, a coarser mesh of k-points may change the gradient by up to a quarter, or by 0.04 × 10²¹ V/m² where it is small.", "Where the asymmetry is near 1, Vzz's sign and axis say little."]}, "run_times": {"this_property": ["r²SCAN single point with electric field gradients, 2 runs (19 atoms): 31 s (686 k-points) and 33 s (400 k-points) on 16 vCPUs (AMD EPYC)."]}}